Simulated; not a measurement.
{"formula": "GaTaO4", "space_group": "P2/c", "property": "core-level binding energy in X-ray photoemission", "of": {"line": "O 1s"}, "method": {"name": "HSE06 without the valence electrons' spin–orbit coupling, with a core electron taken out of one atom in a supercell of 48 atoms, and the valence electrons relaxed (ΔSCF)", "program": "dft", "known_error": "In our tests without moments, this calculation in HSE06 missed 25 measured lines of B to Ti by 0.45 eV on average, mostly on the low side."}, "notes": ["The hole leaves the supercell charged. The DFT code adds 0.56 eV for its periodic images, with the electrons' permittivity of 4.5 to 4.9 that it gives in r²SCAN.", "Counted from the valence band's top, an energy tells as much of that top as of the atom's charge, and a spectrum that is counted from the Fermi level would lie higher.", "The sites of O are numbered as the structure lists them, and a value without a site is the mean over its atoms.", "The energies are the calculation's own, with no measured line to set their scale. In the supercell, the DFT code's search for a lower state of the electrons was off. Satellites, vibrations and surfaces are left out.", "The remaining notes are on the crystal's structure and ground state.", "In a wide-gap oxide of Ti, V, Nb, Ta, Mo or W, the gap in r²SCAN is typically 0 to 15% below the measured edge of absorption, by our tests."], "values": {"binding_energy_from_the_valence_band_top_eV": 526.62, "binding_energy_from_the_valence_band_top_by_site_eV": {"O1": 526.62, "O2": 526.62}, "counted_from": "the valence band's top"}, "structure": {"cell": {"a": 4.595, "b": 5.574, "c": 4.966, "beta": 90.53}, "sites": [["Ga", "2e", 0, 0.1617, 0.25], ["Ta", "2f", 0.5, 0.6797, 0.25], ["O", "4g", 0.229, 0.1139, 0.9206], ["O", "4g", 0.2718, 0.386, 0.4194]], "relaxed_in": "r²SCAN", "starting_structure": "a calculated one from the Materials Cloud three-dimensional crystals database, as copied in the data set Massive Atomic Diversity"}, "ground_state": {"method": "r²SCAN", "program": "dft", "energy_above_hull_meV_per_atom": 0, "magnetic_order": "none"}, "notes_on_the_results": {"notes": ["The same calculation in plain r²SCAN gives a mean of 528.05 eV. Part of that difference is the core's own, and alike in all of the element's crystals."]}, "run_times": {"this_property": ["HSE06 single point (12 atoms, 32 k-points): 9 s on 16 vCPUs (AMD EPYC).", "r²SCAN DFPT permittivity and Born charges with their ground state (12 atoms, 72 k-points, further k-points of its own for the field's response): 9 s on 16 vCPUs (AMD EPYC).", "pydefect, image-charge correction: 1 s on 4 vCPUs (AMD EPYC).", "HSE06 ΔSCF core-level binding energy from a ground state and a spin-polarised core-hole run, 2 runs (48 atoms, 2×2×2 k-mesh): 13 to 15 min each on 16 vCPUs (AMD EPYC).", "r²SCAN single point (12 atoms, 32 k-points): 7 s on 4 vCPUs (AMD EPYC).", "r²SCAN ΔSCF core-level binding energy from a ground state and a spin-polarised core-hole run, 2 runs (48 atoms, 2×2×2 k-mesh): 36 to 39 s each on 16 vCPUs (AMD EPYC).", "Together these used 7.8 vCPU-hours."]}}